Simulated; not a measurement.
{"formula": "TlNi2IrO6", "space_group": "R3", "property": "orbital make-up of the electronic states", "method": {"name": "r²SCAN+U (U = 2.4 eV on Ni), with Löwdin's projections of the states", "program": "our DFT code", "known_error": "In our tests on eleven compounds of Cr to Ni, VASP's U, which acts on other orbitals than our DFT code's, gave the d states 1 to 9 points more of the valence edge, in one made the lowest empty state another band's, and moved the d states' centre up by up to 0.4 eV and the anion's p down by up to 0.6 in the five where those were compared, while another choice of orbitals often changes a share by 10 to 60% of itself."}, "notes": ["Our DFT code projects the states on free atoms' orbitals, made orthogonal by Löwdin's method, and our own script averages over energy, so counts and shares are approximate.", "A shell's centre is the mean energy of the middle 80% of its filled states, over all its element's atoms, and its marks are the means around their 10% and 90% points. Its count includes its share of the bonds, so a formally empty shell has one too.", "What a shell has below the lowest energy that is counted, as in the 2s bands of N, O and F, is left out, so its count can be short.", "Energies are from the Fermi level, and states are counted down to −12 eV, or −17 for Tl 6s. A shell may have gaps between its marks, so its centre is a mean and needn't be a level. Weight in a distant band can pull a mark far out, and the centre too.", "The U lowers the filled states of the shell that it acts on and raises the empty ones, so these figures depend on its size.", "Densities of states are of both spins, and are converged to about 5%, except beside narrow peaks and in dips. Those at the Fermi level are averaged over about 0.1 eV, so beside a steep edge they take in its tail.", "The rest of the states lies in shells that aren't named, such as most elements' outer s, or in no orbital, as between the atoms. Most metals' empty p shells aren't projected on, so their neighbours' counts and shares take in part of that weight.", "These states are calculated without spin–orbit coupling, which would split Ir 5d and Tl 6p.", "The remaining notes are on the crystal's structure and ground state.", "The magnetic orders were compared without spin–orbit coupling, which is strong on Ir, and can change which is lowest.", "r²SCAN+U can choose the wrong magnetic order, or give one to a crystal that really has none."], "caution": "The crystal's structure or ground state is in some doubt; see the notes after the results.", "structure": {"cell": {"a": 5.266, "c": 13.99}, "sites": [["Tl", "3a", 0, 0, 0], ["Ni", "3a", 0, 0, 0.2132], ["Ni", "3a", 0, 0, 0.728], ["Ir", "3a", 0, 0, 0.5242], ["O", "9b", 0.0022, 0.3449, 0.7928], ["O", "9b", 0.0724, 0.7085, 0.2835]], "relaxed_in": "r²SCAN+U (U = 2.4 eV on Ni)", "starting_structure": "a calculated one from the Alexandria database"}, "values": {"filled_shells": {"Tl 6s": {"electrons_per_atom": 0.9, "centre_eV": -5.99, "lower_mark_eV": -8.2, "upper_mark_eV": -1.2}, "Tl 6p": {"electrons_per_atom": 0.7, "centre_eV": -5.02, "lower_mark_eV": -7.2, "upper_mark_eV": -1.7}, "Ni 3d": {"electrons_per_atom": 8.2, "centre_eV": -3.6, "lower_mark_eV": -6.3, "upper_mark_eV": -1.9}, "Ir 5d": {"electrons_per_atom": 6.4, "centre_eV": -4.35, "lower_mark_eV": -7.3, "upper_mark_eV": -0.6}, "O 2p": {"electrons_per_atom": 5.0, "centre_eV": -4.15, "lower_mark_eV": -7.2, "upper_mark_eV": -1.4}}, "states_at_the_fermi_level_per_eV_per_atom": 0.18, "mean_states_per_eV_per_atom_in_ranges_from_the_fermi_level": {"−1.5 to 0 eV": 0.4, "−0.3 to 0 eV": 0.3, "0 to 0.3 eV": 0.29, "0 to 1.5 eV": 0.14}, "shares_at_the_fermi_level_percent": {"Ir 5d": 46, "O 2p": 40, "Ni 3d": 5, "Tl 6s": 4, "Tl 6p": 1, "the rest": 4}, "states_at_the_fermi_level_per_eV_per_atom_of_its_element": {"Tl 6s": 0.064, "Tl 6p": 0.025, "Ni 3d": 0.041, "Ir 5d": 0.81, "O 2p": 0.12}}, "ground_state": {"method": "r²SCAN+U", "program": "our DFT code", "energy_above_hull_meV_per_atom": 84, "magnetic_order": "ferrimagnetic"}, "notes_on_the_results": {"notes": ["Within 1.5 eV of the Fermi level the density of states, per eV and atom and averaged over about 0.1 eV, is highest (0.65) at −1.25 eV. It stays above half of that from −1.43 to −0.53 eV. Within 1.5 eV of the Fermi level it is lowest (0.004) at +0.80 eV.", "The remaining notes are on the crystal's structure and ground state.", "The Ir ions lie on a symmetry axis and, by a rough count from the net moment, may have their d level partly filled, and no run started from a Jahn–Teller distortion that alternates from ion to ion. So r²SCAN+U could have missed a gap that needs such a distortion, or an order of the orbitals or charges.", "The electrons with a U may settle in several states, and this is the lowest that a search found in this cell.", "The crystal comes out as a metal with its U, which suits insulators: a U favours moments, and an order of charges or orbitals that would open a gap can be missed."]}, "run_times": {"this_property": ["Our DFT code, r²SCAN+U single point with density of states (10 atoms, 8×8×8 k-mesh, 15×15×15 k-mesh for the density of states, spin-polarised): 2.8 min on 16 vCPUs (Intel Xeon)."]}}